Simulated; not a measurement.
{"step": "H in the O vacancy + H on a nearby anion → the vacancy + H₂, in a cell of charge +2", "site": "a vacancy of O", "place": "0.0 Å into the amorphous HfO₂ from interface 2, amorphous In₃GaZn₂O₈ over amorphous HfO₂", "stack": "amorphous HfO₂ on amorphous In₃GaZn₂O₈", "series": ["the reactions of one O vacancy (at O125, a vacancy of O) in a stack of amorphous HfO₂ on amorphous In₃GaZn₂O₈, by the reagent", "the step H in the O vacancy + H on a nearby anion → the vacancy + H₂, in a cell of charge +2, at the O vacancy of amorphous HfO₂ in a stack of amorphous HfO₂ on amorphous In₃GaZn₂O₈, by its depth at interface 2, amorphous In₃GaZn₂O₈ over amorphous HfO₂", "H in the O vacancy + H on a nearby anion → the vacancy + H₂, in a cell of charge +2, at the vacancy that O125 leaves in a stack of amorphous HfO₂ on amorphous InGa₃Zn₂O₈, and in stacks made from the same glass, by the channel's share of In among In and Ga"], "model": "The clean cell has 260 atoms and is 11.0 × 11.0 Å in the plane. It repeats 14 Å of amorphous In₃GaZn₂O₈ and 12 Å of amorphous HfO₂, with no vacuum. The periodic stack has 14 Å of amorphous In₃GaZn₂O₈ and 12 Å of amorphous HfO₂, with two abrupt interfaces and no hydrogen. Both glasses were melted and quenched together, with walls to keep their cations from mixing, on the learned potential NEP89, and then annealed on the learned potential PET-MAD, while a restraint kept the layers from polarising along the normal. This one was chosen from 8 that r²SCAN relaxed, by their energies, gaps, built-in fields and odd coordinations. It was quenched as InGaZnO₄, and In then replaced half of the Ga, evenly in depth and on the sites with more neighbours. r²SCAN aged it by keeping whichever of 812 local disturbances lowered it, and relaxed its atoms and its period at a fixed area. The glass rearranged on that replacement, with atoms moving by up to 2.3 Å, so a site may have other neighbours than in the InGaZnO₄ stack. The disorder of so small a cell leaves a built-in field of about 0.4 V/nm in the amorphous In₃GaZn₂O₈, in r²SCAN. It is one model of many possible local structures.", "method": "Plane-wave PAW DFT in our DFT code, with waves that fade out about a cutoff of 510 eV and end at 561, the one k-point (¼, ¼, ¼) and 0.01 eV of Gaussian smearing. A model of springs sketched routes for this step, with its possible partners and the sides from which they meet. A learned potential followed those, and proposed 3 routes. The meta-GGA r²SCAN took a single point at each one's top, and relaxed the ends of each, with all atoms free in a fixed lattice. It ran a climbing-image nudged elastic band of five inner images on 1 of them. The screened hybrid HSE06 then relaxed that route's ends and band again. The values in the double range-separated hybrid HISS are single points on HSE06's structures. A charge's periodic images are removed by this study's own solution of Komsa and Pasquarello's model for layered dielectrics. A band edge is the bulk's in the same functional, lined up by the potential in its layer. Every functional's start, top and end were solved with a search for lower electronic states. This is one step at one site of one model, and another mechanism can be lower. The energies have no vibrations, tunnelling or temperature.", "known_errors": "Against 10 measured activation energies of H₂'s reaction with dangling bonds and of the H's loss, with zero-point terms, HSE06 was 0.35 eV off on average (16% of their size). That missed our marks, but beat predicting no change between like cases. The others' mean misses were: HISS 0.36 eV (17%), r²SCAN 0.39 eV (18%). At the Si and Ge of a channel, its barriers counted from H₂ in the gas were on average 0.33 eV too low (21%), and its energies to free an H atom 0.48 eV too high (18%). Some of the measured barriers count from H₂ dissolved in the oxide, which could move that first error by 0.1 eV (6%) either way. Those are all in Si, SiGe, SiC or SiO₂, and no other material's, passivant's or step's energy was checked. In 162 cases drawn at random, a wider search from another seed found a top over 0.1 eV lower in r²SCAN for 11, by up to 1.05 eV (65% of its barrier). In 124 cases, VASP's r²SCAN barrier on the same structures differed by 0.01 eV on average (0.9%).", "notes": ["In r²SCAN another route's start, with the reactants placed otherwise, lies 0.33 eV under this one's, so the barrier from there is that much higher.", "The two paths differ in whether Zn53–O98 changes, so some of the functionals' spread may come from that."], "conventions": "The reaction energy is the end's less the start's. Each is this route's own local minimum, with the reactants or the products side by side, and their lowest form can lie well under it. Atoms keep their numbers in the clean stack, but for added ones and the site's own H, which follow those, and z runs across the layers. Each near atom is given in one periodic image, so a bond may cross the cell's edge. An IAO charge is an atom's charge in our DFT code's intrinsic atomic orbitals. This thin cell's gap is wider than the bulk's, so it can hold a carrier on atoms that it would leave in a thick layer.", "bonds_in_HSE06": {"broken": ["In39–H261", "Hf162–H261", "O204–H262"], "formed": ["H261–H262"]}, "barrier_eV": {"HSE06": 0.35, "HISS": 0.4, "r²SCAN": 0.3}, "reverse_barrier_eV": {"HSE06": 0.13, "HISS": 0.15, "r²SCAN": 0.16}, "reaction_energy_eV": {"HSE06": 0.22, "HISS": 0.24, "r²SCAN": 0.14}, "agreement_of_the_functionals": {"spread_of_the_barrier": "0.10 eV, or 29% of HSE06's barrier", "all_give_the_reaction_energy_one_sign": true}, "paths": {"HSE06": {"distance_along_it_angstrom": [0.0, 0.59, 1.14, 1.61, 2.17, 2.71, 3.19], "uncorrected_energy_eV": [0.0, 0.01, 0.04, 0.36, 0.27, 0.25, 0.23], "lengths_angstrom": {"In39–H261": [1.84, 1.8, 1.79, 1.94, 2.17, 2.23, 2.32], "Hf155–H261": [3.24, 3.41, 3.62, 3.69, 3.64, 3.16, 2.87], "Hf162–H261": [2.47, 2.82, 3.13, 3.11, 3.24, 2.95, 2.8], "O204–H262": [0.97, 0.98, 1.0, 1.37, 1.8, 1.89, 2.09], "H261–H262": [1.66, 1.47, 1.32, 0.88, 0.77, 0.77, 0.76]}}, "r²SCAN": {"distance_along_it_angstrom": [0.0, 0.58, 1.2, 1.67, 2.25, 3.07, 3.09], "uncorrected_energy_eV": [0.0, 0.03, 0.07, 0.3, 0.19, 0.14, 0.14], "lengths_angstrom": {"In39–H261": [1.87, 1.84, 1.8, 1.94, 2.2, 2.35, 2.34], "Zn53–O98": [2.25, 2.36, 2.51, 2.65, 2.71, 2.73, 2.72], "Hf155–H261": [3.16, 3.31, 3.56, 3.65, 3.41, 2.86, 2.86], "Hf162–H261": [2.33, 2.62, 3.02, 3.04, 3.05, 2.77, 2.77], "O204–H262": [0.97, 0.99, 1.01, 1.35, 1.81, 2.11, 2.1], "H261–H262": [1.81, 1.5, 1.32, 0.9, 0.77, 0.76, 0.76]}}}, "hydrogen's_vibrations_in_r²SCAN": {"moving_atoms_with_all_others_held": ["H261", "H262"], "harmonic_modes_per_cm": {"start": [542, 649, 765, 897, 1335, 3602], "top": ["403i", 378, 1035, 1232, 1400, 2216], "end": [391, 437, 559, 706, 848, 4032]}, "zero_point_energy_to_add_eV": {"barrier": {"H": -0.095, "D": -0.067}, "reverse_barrier": {"H": -0.044, "D": -0.031}, "reaction_energy": {"H": -0.051, "D": -0.036}}}, "rates": {"about": "Estimates as (kT/h) exp(−barrier/kT), with any zero-point term above, and with no entropy or tunnelling. They are for atoms that already lie as at that end, so the supply of a reactant isn't in them. A barrier under 0.15 eV has none, nor has a path with no top between its ends, or an end that is held or that lies over a dip. The isotope ratio is from the harmonic partition functions of the modes above. An error of 0.1 eV is a factor of 18 at 125 °C, and of 6 at 400 °C.", "forward at 125 °C": {"log10_per_second": {"HSE06": 9.7, "HISS": 9.1, "r²SCAN": 10.3}, "spread_in_decades": 1.2, "rate_over_that_with_D_for_every_moving_H": 2.6}, "forward at 400 °C": {"log10_per_second": {"HSE06": 11.2, "HISS": 10.9, "r²SCAN": 11.6}, "spread_in_decades": 0.7, "rate_over_that_with_D_for_every_moving_H": 2.0}}, "electrons_in_HSE06": {"gap of amorphous In₃GaZn₂O₈, eV": 2.26, "start": {"iao_charges": {"H261": -0.27, "H262": 0.36, "Hf162": 1.55, "In39": 1.0, "Hf155": 1.54, "O204": -0.82}}, "top": {"iao_charges": {"H261": -0.14, "H262": 0.19, "Hf162": 1.55, "In39": 1.13, "Hf155": 1.54, "O204": -0.89}}, "end": {"iao_charges": {"H261": 0.01, "H262": 0.05, "Hf162": 1.53, "In39": 1.19, "Hf155": 1.53, "O204": -0.93}}}, "ends_in_HSE06": {"start": [{"atom": "H261", "bonds_angstrom": {"In39": 1.842, "Hf162": 2.466}, "bond_angles_degrees": [132.3]}, {"atom": "H262", "bonds_angstrom": {"O204": 0.967}}, {"atom": "Hf162", "bonds_angstrom": {"O247": 1.932, "O256": 2.032, "O219": 2.079, "O106": 2.08, "O204": 2.149, "H261": 2.466}}, {"atom": "In39", "bonds_angstrom": {"H261": 1.842, "O70": 2.103, "O181": 2.178, "O225": 2.229, "O61": 2.231, "O102": 2.348}}, {"atom": "Hf155", "bonds_angstrom": {"O186": 2.009, "O230": 2.02, "O189": 2.057, "O256": 2.061, "O192": 2.092, "O106": 2.424}}, {"atom": "O204", "bonds_angstrom": {"H262": 0.967, "Zn53": 2.105, "Hf162": 2.149, "Hf145": 2.27}, "bond_angles_degrees": [91.7, 99.1, 104.0, 108.0, 124.0, 124.4]}], "end": [{"atom": "H261", "bonds_angstrom": {"H262": 0.763}}, {"atom": "H262", "bonds_angstrom": {"H261": 0.763}}, {"atom": "Hf162", "bonds_angstrom": {"O247": 1.932, "O204": 2.004, "O219": 2.072, "O256": 2.073, "O106": 2.105}}, {"atom": "In39", "bonds_angstrom": {"O70": 2.078, "O225": 2.141, "O181": 2.145, "O61": 2.191, "O102": 2.251}}, {"atom": "Hf155", "bonds_angstrom": {"O186": 2.012, "O230": 2.018, "O189": 2.049, "O256": 2.062, "O192": 2.101, "O106": 2.383}}, {"atom": "O204", "bonds_angstrom": {"Zn53": 1.972, "Hf162": 2.004, "Hf145": 2.12}, "bond_angles_degrees": [108.3, 113.7, 125.5]}]}, "near_atoms_in_HSE06_angstrom": {"start": {"H262": [0.11, 0.63, -0.24], "H261": [0.06, -0.95, 0.27], "O204": [-0.14, 0.98, -1.11], "In39": [1.67, -0.75, 1.13], "Zn53": [-1.6, 2.23, -0.25], "Hf162": [-0.58, -0.87, -2.12], "O225": [2.46, 0.62, -0.44], "O99": [-2.86, 0.6, -0.25], "O96": [-1.65, -0.31, 2.61], "O256": [-1.85, -2.25, -1.33], "Hf145": [1.75, 1.72, -2.13], "O61": [2.57, -1.98, -0.5], "O102": [1.11, 0.7, 2.88], "O110": [-1.02, 2.7, 1.5], "Zn50": [-0.84, -2.16, 2.46], "Zn46": [-3.12, -0.62, 1.23], "O70": [1.2, -2.16, 2.62], "O230": [-0.48, -3.59, 1.23], "O219": [0.74, 0.17, -3.34], "O67": [0.47, 3.6, -1.22], "O106": [0.41, -2.67, -2.44], "Hf155": [-0.79, -3.91, -0.74], "O247": [-1.83, -0.32, -3.47], "O181": [3.5, 0.08, 1.98], "Ga7": [3.75, 1.53, 0.79], "O94": [-2.2, 3.31, -1.72], "O192": [1.21, -4.5, -0.6], "Hf166": [-0.53, 0.89, -4.8], "O75": [3.67, -3.27, 1.94], "O186": [-2.01, -5.34, -0.03], "O189": [-0.87, -5.02, -2.47]}, "top, those over 0.1 Å from the start": {"H262": [0.0, 0.0, 0.0], "H261": [-0.08, -0.54, 0.69], "O204": [-0.08, 0.72, -1.16], "In39": [1.79, -0.69, 1.19], "Zn53": [-1.32, 2.12, -0.37], "Hf162": [-0.57, -0.86, -2.36], "O99": [-2.83, 0.68, -0.15], "O256": [-1.83, -2.15, -1.37], "Hf145": [1.65, 1.68, -2.13], "O230": [-0.36, -3.4, 1.11], "O219": [0.7, 0.25, -3.54], "O67": [0.42, 3.46, -1.16], "O247": [-1.88, -0.29, -3.64], "O181": [3.58, 0.14, 2.02], "O192": [1.18, -4.55, -0.68], "Hf166": [-0.66, 0.95, -4.99]}, "end, those over 0.1 Å from the start": {"H262": [-0.3, -0.6, 0.37], "H261": [-0.25, -1.35, 0.49], "O204": [-0.02, 0.77, -1.18], "In39": [1.85, -0.65, 1.19], "Zn53": [-1.26, 2.07, -0.37], "Hf162": [-0.55, -0.84, -2.25], "O225": [2.56, 0.64, -0.36], "O99": [-2.79, 0.64, -0.16], "Hf145": [1.66, 1.67, -2.11], "O61": [2.49, -1.91, -0.49], "Zn50": [-0.8, -2.17, 2.59], "O70": [1.25, -2.08, 2.58], "O230": [-0.41, -3.4, 1.15], "O219": [0.77, 0.14, -3.52], "O67": [0.44, 3.52, -1.17], "O181": [3.63, 0.17, 2.05], "Ga7": [3.84, 1.6, 0.79], "Hf166": [-0.58, 0.9, -4.9]}}, "run_times": ["r²SCAN relaxation in our DFT code (260 atoms): 135 s on 16 vCPUs (AMD EPYC).", "r²SCAN single point with a search for lower states in our DFT code, 4 runs (260 to 261 atoms): 194 to 256 s each on 32 vCPUs (AMD EPYC, Intel Xeon).", "sketches of the reaction's routes from a model of springs, 2 runs: 6 to 7 s each on 2 vCPUs (AMD EPYC).", "searches for saddles and their ends with a learned potential, and not DFT, 2 runs (261 atoms): 21 to 24 s each on one shared H100.", "r²SCAN single point in our DFT code, 9 runs (261 atoms): 69 to 216 s each on 16 vCPUs (AMD EPYC, Intel Xeon).", "r²SCAN relaxation of a reaction's end in our DFT code, 18 runs (261 atoms): 213 to 637 s each on 16 vCPUs (AMD EPYC, Intel Xeon).", "r²SCAN elastic band in our DFT code, 2 runs (261 atoms): 1,114 to 1,234 s each on 32 vCPUs (AMD EPYC).", "HSE06 relaxation in our DFT code (260 atoms): 35 s on one H200.", "HSE06 single point with a search for lower states in our DFT code (260 atoms): 1,199 s on 32 vCPUs (AMD EPYC).", "HSE06 relaxation of a reaction's end in our DFT code, 2 runs (261 atoms): 24 to 30 s each on one H200.", "HSE06 elastic band in our DFT code (261 atoms): 149 s on one H200.", "HSE06 single point with a search for lower states in our DFT code, 3 runs (261 atoms): 63 to 66 s each on one H200.", "HISS single point with a search for lower states in our DFT code, 3 runs (261 atoms): 86 to 93 s each on one H200.", "HISS single point with a search for lower states in our DFT code (260 atoms): 1,479 s on 32 vCPUs (AMD EPYC).", "r²SCAN displacements of hydrogen in our DFT code, 3 runs (261 atoms): 723 to 1,119 s each on 16 vCPUs (AMD EPYC, Intel Xeon).", "search of the reaction's routes with the learned potential PET-MAD (261 atoms): 905 s on 16 vCPUs (AMD EPYC)."]}